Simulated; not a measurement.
{"formula": "CsRbSnTe3", "space_group": "P-1", "property": "effective masses", "method": {"name": "r²SCAN+rVV10 without spin–orbit coupling or phonons, as the bare bands' conductivity masses, averaged over each edge's carriers at 300 K", "program": "The DFT code and BoltzTraP2 26.3.1", "known_error": "In our tests against HSE06 with spin–orbit coupling, r²SCAN's mean masses were 8% off for the electrons of 12 semiconductors and 13% off for the holes of nine, which were mostly too light."}, "notes": ["A carrier's mass is the harmonic mean over directions.", "The distance to the next band is the least at one k-point, among the states within 0.1 eV of the edge.", "Spin–orbit coupling on its heavy atoms can change the masses markedly.", "Coordinates of k are in the reciprocal axes of the conventional cell.", "The remaining notes are on the crystal's structure and ground state.", "The gap in r²SCAN+rVV10 is typically 20 to 30% too narrow, by our tests.", "With spin–orbit coupling a gap in r²SCAN+rVV10 is usually too narrow, so it needn't be nearer the real one than the gap without."], "structure": {"cell": {"a": 7.667, "b": 8.375, "c": 9.651, "alpha": 74.46, "beta": 73.39, "gamma": 66.71}, "sites": [["Cs", "2i", 0.1367, 0.4753, 0.1803], ["Rb", "2i", 0.3967, 0.8002, 0.3865], ["Sn", "2i", 0.1437, 0.937, 0.809], ["Te", "2i", 0.1334, 0.1886, 0.5658], ["Te", "2i", 0.2335, 0.0418, 0.0308], ["Te", "2i", 0.3529, 0.5998, 0.7756]], "relaxed_in": "r²SCAN+rVV10", "starting_structure": "a calculated one from the Open Quantum Materials Database"}, "values": {"electron_mass_mₑ": 1.3, "electron_masses_by_direction_mₑ": {"at 6° from [101]": 0.81, "at 12° from [11−1]": 1.3, "at 15° from [1−10]": 3.1}, "electron_density_of_states_mass_mₑ": 2.0, "effective_density_of_conduction_states_at_300_K_per_cm3": 7.3e+19, "conduction_bottom_at": "near k = (0.19, 0.49, −0.01)", "distance_to_the_next_conduction_band_eV": 0.39, "hole_mass_mₑ": 1.2, "hole_masses_by_direction_mₑ": {"at 12° from a": 0.44, "at 11° from c": 4.5, "at 9° from the normal to the ac plane": 14}, "hole_density_of_states_mass_mₑ": 3.1, "effective_density_of_valence_states_at_300_K_per_cm3": 1.4e+20, "valence_top_at": "Γ", "distance_to_the_next_valence_band_eV": 0.03}, "ground_state": {"method": "r²SCAN+rVV10", "program": "dft", "energy_above_hull_meV_per_atom": 14, "magnetic_order": "none"}, "run_times": {"this_property": ["r²SCAN+rVV10 single point with band energies, 5 runs (12 atoms, 3×3×3 k-mesh): from 15 s (bands at 289 k-points) to 40 s (bands at 320 k-points) on 16 vCPUs, summing to 1.9 min.", "r²SCAN+rVV10 single point with band energies (12 atoms, 3×3×3 k-mesh, bands at 2 k-points): 15 s on 4 vCPUs (Intel Xeon).", "BoltzTraP2, band interpolation and Boltzmann transport (12 atoms, 8 bands, 578 irreducible k-points): 6 s on 4 vCPUs (AMD EPYC).", "Together these used 32 vCPU-minutes."]}}